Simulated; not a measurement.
{"formula": "Cr3RhP4", "space_group": "Pm", "property": "plasma frequency and Fermi velocity", "method": {"name": "r²SCAN", "program": "The DFT code and BoltzTraP2 26.3.1", "known_error": "In our tests on 28 metals, its plasma frequencies missed the measured ones by 13% in the median and were mostly too high, most of all in the magnets Fe and FeSn, at 1.7 and 2.6 times the measured."}, "notes": ["BoltzTraP2 interpolated the bands from 503 irreducible k-points. The sums over the Fermi surface are at 300 K, without spin–orbit coupling. The plasma frequency is Drude's, unscreened. All electrons are taken to have one mean free path λ, which isn't calculated. Correlations that make electrons heavier are left out.", "These are the figures of the magnetic order that is given, and can change much with that order.", "The remaining notes are on the crystal's structure and ground state.", "r²SCAN puts the magnetic metals Cr, Fe and Co too low in energy beside many of their compounds, so one that has been made can seem unstable, most of all where that element is among its competing phases.", "r²SCAN can give a metal moments that are too large, or that the real one lacks, and can choose the wrong order."], "caution": "The crystal's structure or ground state is in some doubt; see the notes after the results.", "values": {"plasma_frequency_eV": 1.83, "rms_fermi_velocity_1e5_m_per_s": 1.86, "resistivity_times_mean_free_path_1e-16_ohm_m2": 30.1, "lowest_plasma_frequency_eV": 1.57, "highest_plasma_frequency_eV": 2.07, "resistivity_times_mean_free_path_along_best_axis_1e-16_ohm_m2": 25.9, "resistivity_times_mean_free_path_along_worst_axis_1e-16_ohm_m2": 40.8, "spin_polarisation_of_current_percent": 30}, "structure": {"cell": {"a": 5.345, "b": 3.447, "c": 5.954, "beta": 90.33}, "sites": [["Cr", "1a", 0, 0, 0], ["Cr", "1a", 0.5, 0, 0.0846], ["Cr", "1b", 0.5188, 0.5, 0.4892], ["Rh", "1b", 0.0168, 0.5, 0.586], ["P", "1a", 0.3163, 0, 0.715], ["P", "1a", 0.8147, 0, 0.3668], ["P", "1b", 0.2091, 0.5, 0.2111], ["P", "1b", 0.6937, 0.5, 0.8681]], "relaxed_in": "r²SCAN", "starting_structure": "a calculated one, made by putting other elements into a structure from the Materials Project or the Crystallography Open Database and relaxing it with the learned potential PET-OMat"}, "ground_state": {"method": "r²SCAN", "program": "dft", "energy_above_hull_meV_per_atom": 46, "magnetic_order": "ferrimagnetic"}, "notes_on_the_results": {"notes": ["The plasma frequency is 2.07 eV at 4° from [10−1], 1.82 along b and 1.57 at 2° from [101], with a root mean square of 1.83.", "The resistivity times λ is 25.9 × 10⁻¹⁶ Ω m² at 2° from [10−1], 27.4 along b and 40.8 at 4° from [101], with a harmonic mean of 30.1.", "The mean plasma frequency is 1.48 eV for the majority spin and 1.08 eV for the minority spin, which add in squares. In these sums the two spins have 0.41 and 0.10 states per eV and atom, with root-mean-square velocities of 1.67 and 2.52 × 10⁵ m/s. With one relaxation time, the current's spin polarisation is 30%, in favour of the majority spin.", "The remaining notes are on the crystal's structure and ground state.", "Against the structure on which the magnetic orders were first compared, the lowest one's relaxation strains the crystal by up to 1.5% and shifts atoms by up to 0.09 Å."]}, "run_times": {"this_property": ["r²SCAN single point with band energies, 3 runs (8 atoms, 784 k-points, spin-polarised): from 17 s (bands at 320 k-points) to 29 s (bands at 503 k-points) on 16 vCPUs (AMD EPYC), summing to 72 s.", "BoltzTraP2, band interpolation and Boltzmann transport, 2 runs (8 atoms, 8 bands): 4 s (189 irreducible k-points) and 4 s (503 irreducible k-points) on 4 vCPUs (AMD EPYC).", "Together these used 20 vCPU-minutes."]}}